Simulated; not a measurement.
{"formula": "C11H13N5", "space_group": "C2/c", "property": "Bader charges", "method": {"name": "r²SCAN+rVV10, with Bader's analysis of the density", "program": "our DFT code", "known_error": "In our tests on over 100 crystals, our DFT code's and VASP's mean charges of an element differed by 0.01 e in the median, and by about 0.3 e at most, in perchlorates, where our DFT code's match a calculation with all the electrons."}, "notes": ["Sites are numbered by element in the order of the structure's list, and are given only where an element's atoms differ by 0.05 e or more.", "A Bader charge is not an oxidation state: in a salt it's usually smaller, and in an alloy it also counts how the atoms share the space.", "Our own script averages the atoms' charges, and gives any maximum of the density on a bond between two like atoms of a non-metal or metalloid to those atoms.", "The remaining notes are on the crystal's structure and ground state.", "In a crystal of molecules, the gap in r²SCAN+rVV10 was typically 35 to 45% narrower than by G₀W₀ in our tests."], "structure": {"cell": {"a": 7.434, "b": 6.608, "c": 19.002, "beta": 98.48}, "sites": [["C", "4e", 0, 0.0375, 0.25], ["C", "8f", 0.0728, 0.2807, 0.7011], ["C", "8f", 0.0826, 0.07, 0.701], ["C", "8f", 0.1424, 0.3952, 0.6442], ["C", "8f", 0.1632, 0.3468, 0.0664], ["C", "8f", 0.2096, 0.0249, 0.4451], ["H", "4e", 0, 0.2016, 0.25], ["H", "8f", 0.0275, 0.354, 0.3601], ["H", "8f", 0.0494, 0.331, 0.0229], ["H", "8f", 0.0666, 0.02, 0.9317], ["H", "8f", 0.1514, -0.0058, 0.6622], ["H", "8f", 0.2348, 0.2019, 0.0726], ["H", "8f", 0.2278, 0.0803, 0.4999], ["N", "4e", 0, 0.6136, 0.25], ["N", "8f", 0.098, 0.4061, 0.1324], ["N", "8f", 0.2492, 0.3149, 0.6038]], "relaxed_in": "r²SCAN+rVV10", "starting_structure": "a measured one from the Crystallography Open Database"}, "values": {"mean_charges_e": {"C": 0.43, "H": 0.11, "N": -1.24}, "charges_of_unlike_sites_e": {"C1": -0.01, "C2": 0.57, "C3": -0.01, "C4": 1.17, "C5": 0.34, "C6": 0.31, "H1": 0.11, "H2": 0.48, "H3": 0.02, "H4": 0.02, "H5": 0.09, "H6": 0.02, "H7": 0.04}, "mean_basin_volumes_Å3": {"C": 8.1, "H": 5.4, "N": 14.3}}, "ground_state": {"method": "r²SCAN+rVV10", "program": "our DFT code", "energy_above_hull_meV_per_atom": 185, "magnetic_order": "none"}, "notes_on_the_results": {"notes": ["The remaining notes are on the crystal's structure and ground state.", "Its volume ends 5% smaller than in the measured structure from which it began. The calculation leaves out thermal and zero-point expansion."]}, "run_times": {"this_property": ["Our DFT code, r²SCAN+rVV10 single point with Bader charges (58 atoms, 100 k-points): 37 s on 16 vCPUs (Intel Xeon)."]}}